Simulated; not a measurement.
{"formula": "La6YIn5", "space_group": "Cmmm", "property": "magnetic ground state among collinear orders", "method": {"name": "r²SCAN", "program": "dft", "known_error": "On metals with no moment on V to Ni or in an f shell in our tests, it told rightly whether a magnet has a net moment or is an antiferromagnet in 4 of 7, gave moments to 7 of 18 that have no magnetic order, and made weak magnets' moments several times too large. Its competing phases and elements may have used any of our builds. Put on one zero, their energies agreed within 0.13 meV per atom in nine of ten, but about one magnetic run in fifty ended in another state."}, "notes": ["The moments are spins alone, and a site's is that within a sphere whose radius is about 0.4 of its atom's shortest bond.", "A label such as La1 counts that element's sites, in the structure's order.", "r²SCAN can give a metal moments that are too large, or that the real one lacks, and can choose the wrong order."], "caution": "Some of these results are doubtful; see the notes after them.", "values": {"magnetic_order": "ferromagnetic", "kind_of_order_is_decided_in_this_method": true, "net_moment_μB_per_formula_unit": 1.58, "magnetisation_T": 0.049, "site_moments_μB": {"La1": 0.12, "La2": 0.09, "Y": 0.27}, "spin_polarisation_at_fermi_level_percent": -2, "list_of_orders": [{"order": "parallel spins", "energy_meV_per_magnetic_atom": 0}, {"order": "spins opposed in none of the Y–Y pairs at 5.22 Å, half at 8.55 Å and half at 8.94 Å", "energy_meV_per_magnetic_atom": 10.0}, {"order": "spins opposed in none of the Y–Y pairs at 5.22 Å, none at 8.55 Å and all at 8.94 Å", "energy_meV_per_magnetic_atom": 10.3}, {"order": "spins opposed in none of the Y–Y pairs at 5.22 Å, all at 8.55 Å and none at 8.94 Å", "energy_meV_per_magnetic_atom": 10.5}, {"order": "spins opposed in all of the Y–Y pairs at 5.22 Å, half at 8.55 Å and none at 8.94 Å", "energy_meV_per_magnetic_atom": 34}]}, "structure": {"cell": {"a": 5.222, "b": 16.279, "c": 8.939}, "sites": [["La", "4k", 0, 0, 0.2688], ["La", "8n", 0, 0.3222, 0.2473], ["Y", "2b", 0.5, 0, 0], ["In", "2c", 0.5, 0, 0.5], ["In", "4i", 0, 0.1419, 0], ["In", "4j", 0, 0.1674, 0.5]], "relaxed_in": "r²SCAN", "starting_structure": "a calculated one from the Alexandria database"}, "ground_state": {"method": "r²SCAN", "program": "dft", "energy_above_hull_meV_per_atom": 71}, "notes_on_the_results": {"notes": ["By their coarse meshes of k-points, the list's energies can be several meV off.", "The polarisation is averaged over about 0.1 eV, and is negative since it favours the minority spin.", "This is the lowest state found from eight collinear starts. The list's distances and energies, per Y, are from rougher runs with fewer k-points, on the structure relaxed from parallel spins. With the full k-points, and relaxed only where that promised a gain, the best other state (spins opposed in none of the pairs at 5.22 Å, none at 8.55 Å and all at 8.94 Å) lies 7.4 meV per Y higher. Most of the moment lies outside the spheres of the atoms that count as magnetic, so these energies aren't couplings between those atoms' spins. The list leaves out further states, from +18.6 up."]}}